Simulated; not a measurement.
{"formula": "ZrTiAu2Ge4", "space_group": "P4mm", "property": "Mössbauer parameters", "of": {"nucleus": "197Au"}, "method": {"name": "r²SCAN", "program": "dft", "known_error": "Those of linear gold(I) were 11 to 38% too small, and those of square-planar gold(III) up to 1.9 mm/s off, most of all where the measured one is near zero."}, "notes": ["Spin–orbit coupling is left out, which can move the gradients at and beside Au. In our tests it moved some heavy elements' by next to nothing, and Bi's in Bi₂Se₃ by over half."], "values": {"sites": {"Au": {"isomer_shift_mm_per_s": null, "quadrupole_splitting_mm_per_s": 0.84, "Vzz_1e21_V_per_m2": 7.79, "asymmetry": 0.26, "Vzz_axis": "along c"}}}, "structure": {"cell": {"a": 3.871, "c": 9.306}, "sites": [["Zr", "1a", 0, 0, 0], ["Ti", "1b", 0.5, 0.5, 0.4509], ["Au", "2c", 0.5, 0, 0.7174], ["Ge", "1a", 0, 0, 0.509], ["Ge", "1b", 0.5, 0.5, 0.9299], ["Ge", "2c", 0.5, 0, 0.2348]], "relaxed_in": "r²SCAN", "starting_structure": "a calculated one from the Open Quantum Materials Database"}, "ground_state": {"method": "r²SCAN", "program": "dft", "energy_above_hull_meV_per_atom": 113, "magnetic_order": "none"}, "notes_on_the_results": {"notes": ["The parameters are for atoms at rest. Velocities are for the γ ray of 77.3 keV. The splitting has the sign of eQVzz, for the ground level's tabulated quadrupole moment Q of +547 mb (Stone, IAEA, INDC(NDS)-0833, 2021).", "At Au the isomer shift comes out as +1.17 mm/s.", "By Löwdin's projections in the DFT code, Au's d orbitals hold 9.64 electrons, and dxy + dx²−y² − (dxz + dyz)/2 − dz² is +0.03, with z along the axis of Vzz. These counts move charge from anions to cations, so they compare only between sites with like neighbours, and to about 0.03 electron. A positive imbalance makes Vzz more positive, but uneven p orbitals, which aren't counted, often outweigh it.", "The isomer shift is against a source in Pt, from the density at the nucleus by a straight line that is fitted to the measured shifts of 12 sites. It misses those by nearly a fifth of their range, so the shift isn't given as a value."]}, "run_times": {"this_property": ["r²SCAN single point with electric field gradients (8 atoms, 2,700 k-points): 62 s on 4 vCPUs (Intel Xeon).", "r²SCAN single point with electric field gradients on a coarser k-mesh as a check (8 atoms, 1,352 k-points): 26 s on 4 vCPUs (Intel Xeon).", "r²SCAN single point (8 atoms, 648 k-points): 34 s on 4 vCPUs (AMD EPYC).", "Together these used 8.1 vCPU-minutes."]}}